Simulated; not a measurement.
{"material": "amorphous Si₀.₇Zr₀.₃O₂ on Si", "family": "amorphous insulators on silicon, germanium and other cubic channels", "design": {"channel": "Si", "host": "Si", "guest": "Zr", "share": 0.3, "nitrogen": 0}, "what": "one cell of amorphous Si₀.₇Zr₀.₃O₂", "formula": "Zr11O74Si26", "method": "Quenched from the melt with the learned potential PET-MAD, which also gave the vibrations, and relaxed with its cell in r²SCAN (our DFT code). The gap with vibrations is from one snapshot, so its difference from the gap at rest is noisy. A gap is at Γ. It passes over one filled level for every 20 anions, and up to as many empty ones that are spread over fewer than ten atoms. The optical permittivity is from r²SCAN in VASP.", "check_against_measurements": {"summary": "This method failed its check, against internal photoemission from one group on 12 channels and photoemission from seven groups on silicon. Between channels, a change in the insulator's conduction edge over the channel's valence edge was 0.68 eV off (root mean square), where 0.5 was allowed and predicting no change gives 0.70. A change of insulator was 0.69 eV off for electrons, against 0.64, and 0.87 for holes, against 0.92. Without silica, both were about twice as far off as predicting no change. Against internal photoemission, the conduction edges of insulators other than silica lay 0.5 eV too low on silicon, on average, and 0.5 eV too high on germanium. Barriers for holes were 0.7 eV too high on average, and Al₂O₃'s and HfO₂'s on silicon 0.9 to 2.3 eV too high. Nine of the alloy channels weren't compared, SiGe among them. The channel's gap, which the barrier for electrons subtracts, is unchecked, as are the density, the permittivity and the bonds.", "properties": {}}, "caveats": ["By our own rule, a cell is partly crystallised if its cations' strongest Bragg peak is over half a perfect crystal's. Glassy ones have 0.15 to 0.4 of it, and some lie between.", "The hybrid's gaps of these glasses can miss those of real films by about 2 eV either way. Silica's is 9.9 eV against a measured 8.9 (Afanas'ev and Stesmans, 2000)."], "quench_ps": 13.8, "partly_crystallised": false, "density_g_cm3": 2.912, "optical_permittivity_zz": 2.628, "gap_ev": {"r2scan": 5.01, "hse06": 6.169, "dielectric_dependent_pbe0": 8.273, "dielectric_dependent_pbe0_with_vibrations": 8.154}, "cations": {"Si": {"anions_around": 4.0, "median_bond_angstrom": 1.621}, "Zr": {"anions_around": 5.636, "median_bond_angstrom": 2.048}}, "largest_force_left_ev_angstrom": 0.028, "structure_from_learned_potential": {"lattice_angstrom": [[11.835, 0.0, 0.0], [0.0, 11.835, 0.0], [0.0, 0.0, 11.835]], "sites_fractional": [["O", 0.8034, 0.3637, 0.8829], ["Si", 0.9319, 0.7582, 0.7898], ["O", 0.8785, 0.8726, 0.1627], ["O", 0.0626, 0.5513, 0.4728], ["Si", 0.0012, 0.5629, 0.1266], ["O", 0.0543, 0.5433, 0.2501], ["Si", 0.5133, 0.9986, 0.6527], ["O", 0.0077, 0.8781, 0.4867], ["O", 0.1632, 0.0351, 0.3604], ["Si", 0.1565, 0.1104, 0.8564], ["O", 0.6857, 0.3721, 0.4168], ["O", 0.5904, 0.4102, 0.9629], ["O", 0.5687, 0.4825, 0.5762], ["Zr", 0.9006, 0.4938, 0.8931], ["O", 0.8025, 0.8894, 0.4898], ["O", 0.7613, 0.0651, 0.2101], ["O", 0.5792, 0.2023, 0.0748], ["Zr", 0.3756, 0.7099, 0.3253], ["Si", 0.1954, 0.9274, 0.2828], ["O", 0.2493, 0.1857, 0.7945], ["O", 0.6121, 0.0147, 0.7465], ["Si", 0.9146, 0.0872, 0.744], ["Si", 0.7508, 0.6247, 0.1159], ["O", 0.8827, 0.6308, 0.1503], ["Zr", 0.6503, 0.7969, 0.4804], ["O", 0.385, 0.8419, 0.8977], ["O", 0.9909, 0.46, 0.7635], ["O", 0.1212, 0.1848, 0.9681], ["Si", 0.3116, 0.9024, 0.8004], ["Si", 0.8609, 0.1571, 0.2244], ["O", 0.2137, 0.6098, 0.6306], ["O", 0.5157, 0.7409, 0.3961], ["O", 0.5821, 0.2219, 0.835], ["O", 0.1964, 0.6433, 0.8586], ["O", 0.2317, 0.417, 0.5095], ["Zr", 0.656, 0.3655, 0.8158], ["O", 0.9178, 0.0367, 0.6172], ["Zr", 0.9151, 0.8502, 0.3434], ["O", 0.0403, 0.7067, 0.7248], ["Si", 0.9095, 0.9076, 0.5764], ["O", 0.9849, 0.463, 0.039], ["Si", 0.9791, 0.5648, 0.3655], ["Si", 0.5574, 0.076, 0.0303], ["O", 0.6274, 0.5635, 0.7706], ["O", 0.4803, 0.3056, 0.477], ["O", 0.0776, 0.6572, 0.0571], ["O", 0.8209, 0.276, 0.2774], ["Zr", 0.356, 0.9258, 0.0467], ["Si", 0.5234, 0.3263, 0.0464], ["O", 0.4016, 0.3077, 0.9855], ["O", 0.1248, 0.1804, 0.192], ["O", 0.8453, 0.6563, 0.826], ["O", 0.283, 0.8443, 0.3451], ["Si", 0.0922, 0.1448, 0.3212], ["O", 0.8841, 0.3082, 0.4944], ["O", 0.8256, 0.018, 0.8217], ["O", 0.5159, 0.6556, 0.9766], ["O", 0.199, 0.8155, 0.0201], ["O", 0.6994, 0.7484, 0.0819], ["O", 0.9243, 0.6901, 0.3658], ["O", 0.2774, 0.6114, 0.4161], ["O", 0.3935, 0.9744, 0.7176], ["O", 0.2305, 0.9902, 0.8778], ["Si", 0.1742, 0.6923, 0.7315], ["O", 0.518, 0.495, 0.3624], ["O", 0.438, 0.0697, 0.9597], ["Si", 0.5504, 0.5021, 0.2311], ["Si", 0.4244, 0.6631, 0.0732], ["Si", 0.4201, 0.234, 0.5773], ["O", 0.4548, 0.5946, 0.1914], ["O", 0.2903, 0.209, 0.542], ["O", 0.238, 0.8146, 0.7258], ["O", 0.6883, 0.8369, 0.8508], ["O", 0.0416, 0.0745, 0.7936], ["O", 0.5346, 0.9752, 0.1238], ["Si", 0.5637, 0.4104, 0.4606], ["Zr", 0.6639, 0.6789, 0.8954], ["Si", 0.6992, 0.973, 0.8419], ["Zr", 0.4073, 0.2169, 0.8457], ["O", 0.7161, 0.8362, 0.3128], ["O", 0.7515, 0.5637, 0.9934], ["O", 0.4037, 0.7831, 0.1388], ["O", 0.8741, 0.4787, 0.3603], ["O", 0.0866, 0.2886, 0.6178], ["O", 0.4279, 0.2999, 0.6968], ["O", 0.7658, 0.445, 0.6633], ["O", 0.6738, 0.5559, 0.2062], ["O", 0.5561, 0.8997, 0.5698], ["O", 0.6988, 0.6624, 0.5738], ["Si", 0.1973, 0.5488, 0.5075], ["Si", 0.198, 0.6823, 0.9885], ["Si", 0.1808, 0.2892, 0.5212], ["Zr", 0.9324, 0.3456, 0.6516], ["O", 0.2592, 0.976, 0.1706], ["O", 0.078, 0.8593, 0.2482], ["O", 0.5225, 0.3859, 0.1697], ["O", 0.9244, 0.1848, 0.1041], ["O", 0.6686, 0.0217, 0.9687], ["O", 0.4906, 0.1154, 0.586], ["Si", 0.674, 0.5454, 0.6393], ["Si", 0.8182, 0.3561, 0.3885], ["O", 0.047, 0.0102, 0.0576], ["O", 0.9578, 0.1029, 0.3119], ["Si", 0.0541, 0.1449, 0.0799], ["O", 0.301, 0.6124, 0.0432], ["Zr", 0.7069, 0.9091, 0.1665], ["Zr", 0.0213, 0.853, 0.066], ["O", 0.8738, 0.2152, 0.7343], ["O", 0.88, 0.835, 0.6892], ["O", 0.9663, 0.8202, 0.9076], ["O", 0.1201, 0.2485, 0.4034]]}, "structure_after_r2scan": {"lattice_angstrom": [[11.702, -0.047, 0.205], [-0.047, 12.1, -0.052], [0.205, -0.052, 11.755]], "sites_fractional": [["O", 0.8088, 0.3743, 0.8639], ["Si", 0.936, 0.7632, 0.7869], ["O", 0.8811, 0.8621, 0.1606], ["O", 0.0618, 0.5463, 0.4738], ["Si", 0.9951, 0.5643, 0.1262], ["O", 0.0529, 0.5426, 0.2462], ["Si", 0.5144, 0.0047, 0.6534], ["O", 0.0145, 0.875, 0.4782], ["O", 0.1631, 0.0392, 0.3553], ["Si", 0.1642, 0.0949, 0.8489], ["O", 0.6817, 0.383, 0.4165], ["O", 0.5927, 0.406, 0.9792], ["O", 0.5624, 0.4894, 0.582], ["Zr", 0.9034, 0.5049, 0.8858], ["O", 0.808, 0.8846, 0.4889], ["O", 0.7679, 0.0602, 0.2079], ["O", 0.5733, 0.2011, 0.0832], ["Zr", 0.3728, 0.7179, 0.3285], ["Si", 0.1953, 0.9296, 0.2817], ["O", 0.2638, 0.1629, 0.7854], ["O", 0.6101, 0.0181, 0.7496], ["Si", 0.9234, 0.0841, 0.7379], ["Si", 0.7425, 0.6203, 0.1156], ["O", 0.8723, 0.6223, 0.157], ["Zr", 0.6491, 0.8006, 0.4811], ["O", 0.3949, 0.8394, 0.8954], ["O", 0.9922, 0.4703, 0.7524], ["O", 0.1269, 0.1737, 0.9586], ["Si", 0.3165, 0.8905, 0.7987], ["Si", 0.8624, 0.1574, 0.2252], ["O", 0.2155, 0.5977, 0.6325], ["O", 0.5127, 0.7438, 0.402], ["O", 0.5843, 0.2364, 0.8268], ["O", 0.1902, 0.6346, 0.8616], ["O", 0.2367, 0.4183, 0.4974], ["Zr", 0.6514, 0.3819, 0.8219], ["O", 0.9235, 0.0356, 0.6089], ["Zr", 0.9181, 0.8372, 0.3418], ["O", 0.0437, 0.7055, 0.7224], ["Si", 0.916, 0.9078, 0.5714], ["O", 0.9842, 0.4709, 0.0312], ["Si", 0.9794, 0.5589, 0.3673], ["Si", 0.5584, 0.0773, 0.0346], ["O", 0.6229, 0.5715, 0.7758], ["O", 0.4832, 0.3068, 0.4863], ["O", 0.0702, 0.6629, 0.0604], ["O", 0.8137, 0.2702, 0.2824], ["Zr", 0.3656, 0.9203, 0.0453], ["Si", 0.5171, 0.3223, 0.0573], ["O", 0.3989, 0.3019, 0.9913], ["O", 0.1329, 0.1798, 0.1844], ["O", 0.8444, 0.6662, 0.8251], ["O", 0.2812, 0.8509, 0.347], ["Si", 0.0966, 0.1479, 0.3157], ["O", 0.8695, 0.3022, 0.5022], ["O", 0.8292, 0.0161, 0.8143], ["O", 0.5154, 0.6503, 0.9805], ["O", 0.2037, 0.81, 0.0174], ["O", 0.6964, 0.7444, 0.0854], ["O", 0.9232, 0.6811, 0.371], ["O", 0.2724, 0.6173, 0.4149], ["O", 0.3955, 0.9584, 0.7093], ["O", 0.2304, 0.9756, 0.8746], ["Si", 0.1767, 0.6819, 0.7328], ["O", 0.5069, 0.4955, 0.3705], ["O", 0.4414, 0.0685, 0.9618], ["Si", 0.5361, 0.499, 0.2367], ["Si", 0.4205, 0.659, 0.0782], ["Si", 0.4143, 0.241, 0.5868], ["O", 0.4437, 0.5923, 0.1976], ["O", 0.2874, 0.2154, 0.5429], ["O", 0.2484, 0.7975, 0.7279], ["O", 0.685, 0.8454, 0.8569], ["O", 0.0503, 0.0621, 0.7839], ["O", 0.5382, 0.9724, 0.1226], ["Si", 0.5583, 0.416, 0.4668], ["Zr", 0.6649, 0.688, 0.8976], ["Si", 0.6999, 0.9782, 0.8413], ["Zr", 0.4112, 0.2176, 0.847], ["O", 0.7166, 0.8352, 0.3138], ["O", 0.7482, 0.5664, 0.9887], ["O", 0.4042, 0.7795, 0.1411], ["O", 0.8791, 0.4682, 0.3638], ["O", 0.0822, 0.3, 0.6112], ["O", 0.4166, 0.311, 0.7046], ["O", 0.7623, 0.457, 0.6608], ["O", 0.6609, 0.5507, 0.2035], ["O", 0.5654, 0.9196, 0.5591], ["O", 0.692, 0.6696, 0.5772], ["Si", 0.1972, 0.5455, 0.5057], ["Si", 0.1951, 0.6789, 0.9905], ["Si", 0.1811, 0.2948, 0.5147], ["Zr", 0.9249, 0.3472, 0.656], ["O", 0.2604, 0.9723, 0.1652], ["O", 0.0792, 0.86, 0.2464], ["O", 0.5049, 0.3823, 0.1811], ["O", 0.9291, 0.189, 0.1039], ["O", 0.6732, 0.0346, 0.9665], ["O", 0.4828, 0.1253, 0.6068], ["Si", 0.6687, 0.5533, 0.6411], ["Si", 0.8139, 0.352, 0.393], ["O", 0.0443, 0.0116, 0.0613], ["O", 0.9606, 0.1109, 0.3104], ["Si", 0.0583, 0.1439, 0.0761], ["O", 0.2958, 0.6114, 0.0471], ["Zr", 0.7122, 0.9063, 0.1676], ["Zr", 0.0279, 0.8562, 0.0612], ["O", 0.8897, 0.2109, 0.739], ["O", 0.8885, 0.838, 0.6863], ["O", 0.9716, 0.8239, 0.9044], ["O", 0.1257, 0.2507, 0.3966]]}, "run_times": ["r²SCAN and HSE06 on the channel's crystal in our DFT code (8 atoms): 26 s on 16 vCPUs (Intel Xeon).", "melt, quench and vibrations of the glass with PET-MAD, 6 runs (111 atoms): 1,100 to 2,789 s each on 4 vCPUs (AMD EPYC, Intel Xeon).", "r²SCAN relaxation of the glass in our DFT code, 6 runs (111 atoms): 137 to 367 s each on 16 vCPUs (AMD EPYC, Intel Xeon).", "levels of the glass in our DFT code, once with HSE06 and twice with dielectric-dependent PBE0, 6 runs (111 atoms): 236 to 490 s each on 16 vCPUs (AMD EPYC, Intel Xeon).", "melt and quench of the insulator on the channel with PET-MAD, 10 runs (224 atoms): 1,197 to 2,901 s each on 16 vCPUs (AMD EPYC, Intel Xeon).", "r²SCAN relaxation of the stack in our DFT code, 10 runs (224 atoms): 91 to 194 s each on 16 vCPUs (AMD EPYC, Intel Xeon)."]}